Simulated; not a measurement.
{"formula": "C4H10CuN2O4", "space_group": "C2/m", "property": "refractive index and optical absorption", "method": {"name": "r²SCAN+rVV10 by independent particles, moved to HSE06's gap, without excitons, local fields, phonons or spin–orbit coupling", "program": "dft", "known_error": "We have no test on magnets, and in our tests on 54 other crystals with direct gaps over 1.2 eV, it missed the refractive index measured below the gap by 3% on average."}, "notes": ["The onsets share the error of HSE06's gap. In our tests on nine magnetic oxides of copper, HSE06's gap was always wider than the measured one, by 1.4 eV on average.", "The remaining notes are on the crystal's structure and ground state.", "r²SCAN binds monovalent Cu in oxides too weakly against divalent Cu and the metal, by about 0.1 eV for each Cu atom in our test against measurement. So it makes Cu₂O unstable against CuO and Cu, though the real one is stable.", "Without a U, the gap in r²SCAN+rVV10 of a compound with moments on an open d shell can be several times too narrow.", "r²SCAN+rVV10 can choose the wrong magnetic order, or give one to a crystal that really has none."], "caution": "Some of these results are doubtful; see the notes after them.", "values": {"refractive_index_at_long_wavelengths": 1.62, "electronic_permittivity": 2.62, "refractive_index_at_589_nm": 1.64, "refractive_index_at_589_nm_by_polarisation": {"along b": 1.57, "nearly perpendicular to the ab plane": 1.63, "at 7° from a": 1.71}, "birefringence_at_long_wavelengths": 0.137, "birefringence_at_589_nm": 0.145, "abbe_number": 46, "onset_of_direct_absorption_at_1_per_μm_eV": 4.17, "onset_above_band_gap_eV": 0.04, "onset_of_direct_absorption_at_10_per_μm_eV": 4.24, "direct_absorption_at_589_nm_per_μm": 0, "efficiency_of_an_ideal_solar_cell_0.5_μm_thick_by_direct_absorption_percent": 0.0}, "structure": {"cell": {"a": 13.462, "b": 7.116, "c": 8.652, "beta": 124.09}, "sites": [["N", "8j", 0.1667, 0.2236, 0.1714], ["H", "8j", 0.0853, 0.3785, 0.6728], ["H", "8j", 0.109, 0.1207, 0.5517], ["H", "8j", 0.0884, 0.1721, 0.1467], ["H", "8j", 0.1813, 0.1582, 0.0809], ["H", "8j", 0.2311, 0.1774, 0.3026], ["Cu", "4i", 0.341, 0, 0.8554], ["C", "4i", 0.067, 0, 0.5719], ["C", "4i", 0.1002, 0, 0.7709], ["C", "4i", 0.4352, 0, 0.6519], ["C", "4i", 0.473, 0, 0.3962], ["O", "4i", 0.0208, 0, 0.8023], ["O", "4i", 0.2129, 0, 0.9034], ["O", "4i", 0.3256, 0, 0.5277], ["O", "4i", 0.478, 0, 0.8264]], "relaxed_in": "r²SCAN+rVV10", "starting_structure": "a measured one from the Crystallography Open Database"}, "ground_state": {"method": "r²SCAN+rVV10", "program": "dft", "energy_above_hull_meV_per_atom": 97, "magnetic_order": "antiferromagnetic"}, "notes_on_the_results": {"notes": ["Every transition is moved up by 2.33 eV, which makes the least direct gap 4.13 eV, as in HSE06. That is also its band gap.", "The transition across r²SCAN+rVV10's least direct gap is forbidden or nearly so: its Kane energy 2|p|²/m is under 0.01 eV. No transition at that point up to 3.0 eV higher has a mean Kane energy of 1 eV.", "Some polarisation reaches 1 per μm at 4.15 eV, and each has done so by 4.57 eV. But they don't all reach it at once until 5.41 eV.", "Up to 11 eV, the mean ε₂, smoothed, has 6 peaks, of which the lowest in energy and the most prominent are 0.52 at 4.3 eV, 1.0 at 6.3 eV, 0.76 at 7.7 eV and 2.0 at 8.8 eV.", "The shift exceeds the gap that it corrects, so the strength of the absorption near the edge is uncertain. Where that absorption is strong, the index is uncertain too, even at long wavelengths. In a magnet one shift for all transitions is crude, and those within an ion's own shell, which colour many such crystals, are missing. Local fields would lower the index and the absorption most for light polarised perpendicular to its layers. In our tests on four layered semiconductors, that index less the one within the layers was 0.2 to 0.6 too high, so a large birefringence may be half the real one, and a small one many times too small or of the wrong sign.", "The remaining notes are on the crystal's structure and ground state.", "Its volume ends 6% smaller than in the measured structure from which it began. The calculation leaves out thermal and zero-point expansion."]}, "run_times": {"this_property": ["HSE06 single point with band energies (84 atoms, 12 k-points, bands at 6 k-points, spin-polarised): 2.1 min on 32 vCPUs (AMD EPYC).", "r²SCAN+rVV10 single point with independent-particle optics, 2 runs (84 atoms, 64 k-points, spin-polarised): 3.5 min (1 k-point for the optics, 104 empty bands) and 74 min (181 empty bands) on 16 vCPUs (AMD EPYC).", "Together these used 22 vCPU-hours."]}}